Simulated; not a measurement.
{"formula": "KV2O4(IO3)3", "space_group": "Ima2", "property": "Bader charges", "method": {"name": "r²SCAN, with Bader's analysis of the density", "program": "our DFT code", "known_error": "In our tests on over 100 crystals, our DFT code's and VASP's mean charges of an element differed by 0.01 e in the median, and by about 0.3 e at most, in perchlorates, where our DFT code's match a calculation with all the electrons."}, "notes": ["Sites are numbered by element in the order of the structure's list, and are given only where an element's atoms differ by 0.05 e or more.", "A Bader charge is not an oxidation state: in a salt it's usually smaller, and in an alloy it also counts how the atoms share the space.", "Our own script averages the atoms' charges, and gives any maximum of the density on a bond between two like atoms of a non-metal or metalloid to those atoms.", "The values leave out spin–orbit coupling.", "The remaining notes are on the crystal's structure and ground state.", "The gap in r²SCAN is typically 20 to 30% too narrow, by our tests."], "values": {"mean_charges_e": {"K": 0.92, "V": 2.34, "I": 2.73, "O": -1.06}, "charges_of_unlike_sites_e": {"I1": 2.77, "I2": 2.72, "O1": -1.03, "O2": -1.03, "O3": -1.12, "O4": -1.08, "O5": -1.11, "O6": -1.15, "O7": -1.15, "O8": -0.82}, "mean_basin_volumes_Å3": {"K": 22.1, "V": 6.5, "I": 15.4, "O": 15.4}}, "structure": {"cell": {"a": 13.806, "b": 10.267, "c": 8.093}, "sites": [["K", "4b", 0.25, 0.1064, 0.0047], ["V", "8c", 0.129, 0.017, 0.4594], ["I", "4b", 0.25, 0.7199, 0.2141], ["I", "8c", 0.0113, 0.2457, 0.2268], ["O", "4a", 0, 0, 0.5043], ["O", "4b", 0.25, 0.5191, 0.8795], ["O", "4b", 0.25, 0.6525, 0.4179], ["O", "8c", 0.0408, 0.1581, 0.9037], ["O", "8c", 0.1005, 0.11, 0.2551], ["O", "8c", 0.0973, 0.6597, 0.7982], ["O", "8c", 0.1496, 0.6175, 0.1309], ["O", "8c", 0.1531, 0.141, 0.5743]], "relaxed_in": "r²SCAN", "starting_structure": "a measured one from the Crystallography Open Database"}, "ground_state": {"method": "r²SCAN", "program": "our DFT code", "energy_above_hull_meV_per_atom": 4, "magnetic_order": "none"}, "notes_on_the_results": {"notes": ["The basins leave out 2% of the cell, where the density is under 0.001 electrons per bohr³."]}, "run_times": {"this_property": ["Our DFT code, r²SCAN single point with Bader charges (38 atoms, 72 k-points): 38 s on 16 vCPUs (AMD EPYC)."]}}